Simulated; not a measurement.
{"formula": "Mg3NiAl3Ge2", "space_group": "P-62m", "property": "Bader charges", "method": {"name": "r²SCAN, with Bader's analysis of the density", "program": "our DFT code", "known_error": "In our tests on over 100 crystals, our DFT code's and VASP's mean charges of an element differed by 0.01 e in the median, and by about 0.3 e at most, in perchlorates, where our DFT code's match a calculation with all the electrons."}, "notes": ["A Bader charge is not an oxidation state: in a salt it's usually smaller, and in an alloy it also counts how the atoms share the space.", "Our own script averages the atoms' charges, and gives any maximum of the density on a bond between two like atoms of a non-metal or metalloid to those atoms.", "Electrons between the atoms, as in an electride, count as an atom's unless the density has a maximum there."], "values": {"mean_charges_e": {"Mg": 1.61, "Ni": -3.49, "Al": 1.29, "Ge": -2.6}, "mean_basin_volumes_Å3": {"Mg": 6.1, "Ni": 30.6, "Al": 10.9, "Ge": 34.8}}, "structure": {"cell": {"a": 6.709, "c": 3.88}, "sites": [["Mg", "3f", 0.3938, 0, 0], ["Ni", "1a", 0, 0, 0], ["Al", "3g", 0.7641, 0, 0.5], ["Ge", "2d", "1/3", "2/3", 0.5]], "relaxed_in": "r²SCAN", "starting_structure": "a calculated one from the Alexandria database"}, "ground_state": {"method": "r²SCAN", "program": "our DFT code", "energy_above_hull_meV_per_atom": 67, "magnetic_order": "none"}, "run_times": {"this_property": ["Our DFT code, r²SCAN single point with Bader charges (9 atoms, 832 k-points): 34 s on 4 vCPUs (AMD EPYC)."]}}